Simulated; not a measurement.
{"formula": "Ca3GaAl", "space_group": "Cmcm", "property": "orbital make-up of the electronic states", "method": {"name": "r²SCAN, with Löwdin's projections of the states", "program": "our DFT code", "known_error": "In our tests on 61 crystals, our DFT code and VASP agreed within 0.05 eV on a centre and 1 point on a share nine times in ten, but another choice of orbitals often changes a share by 10 to 60% of itself, and typically moves a centre by 0.1 eV, or by 0.3 for an early metal's d and 0.7 for a metal's p."}, "notes": ["Our DFT code projects the states on free atoms' orbitals, made orthogonal by Löwdin's method, and our own script averages over energy, so counts and shares are approximate.", "A shell's centre is the mean energy of the middle 80% of its filled states, over all its element's atoms, and its marks are the means around their 10% and 90% points. Its count includes its share of the bonds, so a formally empty shell has one too.", "Energies are from the Fermi level, and states are counted down to −17 eV. A shell may have gaps between its marks, so its centre is a mean and needn't be a level. Weight in a distant band can pull a mark far out, and the centre too.", "Densities of states are of both spins, and are converged to about 5%, except beside narrow peaks and in dips. Those at the Fermi level are averaged over about 0.1 eV, so beside a steep edge they take in its tail.", "The rest of the states lies in shells that aren't named, such as most elements' outer s, or in no orbital, as between the atoms. Most metals' empty p shells aren't projected on, so their neighbours' counts and shares take in part of that weight.", "The empty d shell of Ca is projected on for the shares, and not for the counts.", "The d shell of Ca is wide enough to take in part of the neighbours' states, so its weight at the Fermi level can be too high."], "structure": {"cell": {"a": 5.213, "b": 20.966, "c": 5.205}, "sites": [["Ca", "4c", 0, 0.0745, 0.25], ["Ca", "4c", 0, 0.2498, 0.25], ["Ca", "4c", 0, 0.4248, 0.25], ["Ga", "4c", 0, 0.66, 0.25], ["Al", "4c", 0, 0.8396, 0.25]], "relaxed_in": "r²SCAN", "starting_structure": "a calculated one from the Alexandria database"}, "values": {"filled_shells": {"Ga 4s": {"electrons_per_atom": 1.6, "centre_eV": -5.85, "lower_mark_eV": -6.9, "upper_mark_eV": -2.7}, "Ga 4p": {"electrons_per_atom": 2.9, "centre_eV": -1.49, "lower_mark_eV": -3.8, "upper_mark_eV": -0.4}, "Al 3p": {"electrons_per_atom": 2.9, "centre_eV": -1.43, "lower_mark_eV": -3.7, "upper_mark_eV": -0.4}}, "states_at_the_fermi_level_per_eV_per_atom": 0.44, "mean_states_per_eV_per_atom_in_ranges_from_the_fermi_level": {"−1.5 to 0 eV": 0.64, "−0.3 to 0 eV": 0.44, "0 to 0.3 eV": 0.58, "0 to 1.5 eV": 0.64}, "shares_at_the_fermi_level_percent": {"Ca 3d": 44, "Al 3p": 25, "Ga 4p": 17, "Ga 4s": 2, "the rest": 13}, "states_at_the_fermi_level_per_eV_per_atom_of_its_element": {"Ca 3d": 0.32, "Ga 4s": 0.04, "Ga 4p": 0.37, "Al 3p": 0.55}}, "ground_state": {"method": "r²SCAN", "program": "our DFT code", "energy_above_hull_meV_per_atom": 81, "magnetic_order": "none"}, "notes_on_the_results": {"notes": ["Within 1.5 eV of the Fermi level the density of states, per eV and atom and averaged over about 0.1 eV, is highest (0.95) at −1.10 eV. It stays above half of that from −2.08 to −0.28 eV, which reaches beyond those 1.5 eV. Within 1.5 eV of the Fermi level it is lowest (0.43) at −0.15 eV."]}, "run_times": {"this_property": ["Our DFT code, r²SCAN single point with density of states, 2 runs (10 atoms, 7×7×7 k-mesh, 13×13×13 k-mesh for the density of states): 32 to 34 s each on 16 vCPUs (AMD EPYC).", "Of these, the runs added for the analysis of the shells (methods run: r²SCAN) used 8.5 vCPU-minutes.", "Of these, the runs added for the analysis of the Fermi level (methods run: r²SCAN) used 9.1 vCPU-minutes.", "A calculation may also rest on runs that weren't added for it."]}}